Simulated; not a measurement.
{"formula": "Mg5Ag4Bi", "space_group": "P4/mmm", "property": "orbital make-up of the electronic states", "method": {"name": "r²SCAN, with Löwdin's projections of the states", "program": "our DFT code", "known_error": "In our tests on 61 crystals, our DFT code and VASP agreed within 0.05 eV on a centre and 1 point on a share nine times in ten, but another choice of orbitals often changes a share by 10 to 60% of itself, and typically moves a centre by 0.1 eV, or by 0.3 for an early metal's d and 0.7 for a metal's p."}, "notes": ["Our DFT code projects the states on free atoms' orbitals, made orthogonal by Löwdin's method, and our own script averages over energy, so counts and shares are approximate.", "A shell's centre is the mean energy of the middle 80% of its filled states, over all its element's atoms, and its marks are the means around their 10% and 90% points. Its count includes its share of the bonds, so a formally empty shell has one too.", "Energies are from the Fermi level, and states are counted down to −12 eV, or −17 for Bi 6s and Bi 6p. A shell may have gaps between its marks, so its centre is a mean and needn't be a level. Weight in a distant band can pull a mark far out, and the centre too.", "Densities of states are of both spins, and are converged to about 5%, except beside narrow peaks and in dips. Those at the Fermi level are averaged over about 0.1 eV, so beside a steep edge they take in its tail.", "These states are calculated without spin–orbit coupling, which would split Bi 6p."], "caution": "Some of these results are doubtful; see the notes after them.", "values": {"filled_shells": {"Ag 4d": {"electrons_per_atom": 9.9, "centre_eV": -5.44, "lower_mark_eV": -6.1, "upper_mark_eV": -4.7}, "Bi 6s": {"electrons_per_atom": 1.9, "centre_eV": -11.17, "lower_mark_eV": -12.8, "upper_mark_eV": -5.8}, "Bi 6p": {"electrons_per_atom": 3.9, "centre_eV": -3.17, "lower_mark_eV": -6.3, "upper_mark_eV": -0.8}}, "states_at_the_fermi_level_per_eV_per_atom": 0.28, "mean_states_per_eV_per_atom_in_ranges_from_the_fermi_level": {"−1.5 to 0 eV": 0.31, "−0.3 to 0 eV": 0.29, "0 to 0.3 eV": 0.28, "0 to 1.5 eV": 0.3}, "shares_at_the_fermi_level_percent": {"Bi 6p": 14, "Ag 4d": 4, "Bi 6s": 1, "the rest": 81}, "states_at_the_fermi_level_per_eV_per_atom_of_its_element": {"Ag 4d": 0.024, "Bi 6s": 0.021, "Bi 6p": 0.4}}, "structure": {"cell": {"a": 3.363, "c": 17.488}, "sites": [["Mg", "1a", 0, 0, 0], ["Mg", "2g", 0, 0, 0.1838], ["Mg", "2g", 0, 0, 0.3666], ["Ag", "2h", 0.5, 0.5, 0.0922], ["Ag", "2h", 0.5, 0.5, 0.2751], ["Bi", "1d", 0.5, 0.5, 0.5]], "relaxed_in": "r²SCAN", "starting_structure": "a calculated one from the Alexandria database"}, "ground_state": {"method": "r²SCAN", "program": "our DFT code", "energy_above_hull_meV_per_atom": 60, "magnetic_order": "none"}, "notes_on_the_results": {"notes": ["Within 1.5 eV of the Fermi level the density of states, per eV and atom and averaged over about 0.1 eV, is highest (0.34) at +0.60 eV. Within 1.5 eV of the Fermi level it is lowest (0.27) at +0.25 eV.", "The rest of the states lies in shells that aren't named, such as most elements' outer s, or in no orbital, as between the atoms. At the Fermi level it is so large that the named shells are a poor description. Most metals' empty p shells aren't projected on, so their neighbours' counts and shares take in part of that weight."]}, "run_times": {"this_property": ["Our DFT code, r²SCAN single point with density of states (10 atoms, 363 k-points, 1,600-point k-mesh for the density of states): 21 s on 16 vCPUs (AMD EPYC)."]}}